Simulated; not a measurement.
{"formula": "Hf0.9Zr0.1Se3", "space_group": "P2_1/m", "property": "random alloy", "of": {"alloy": "Hf1-xZrxSe3", "x": 0.1}, "method": {"name": "r²SCAN+rVV10 on a special quasirandom cell of 80 atoms, at 0 K and without the entropy of mixing; the gap is HSE06's without spin–orbit coupling, self-consistent on one k-point, plus what a dense mesh adds in the end members, and with degenerate band edges averaged", "program": "The DFT code, and icet 4.0 for the arrangement", "known_error": "In our tests on 27 semiconductors to which it gave under 1 eV, HSE06 missed the measured gap by 0.2 eV on average."}, "notes": ["The gap with spin–orbit coupling is HSE06's, less the 0.05 eV that the coupling takes from the end members' gaps in r²SCAN+rVV10, in proportion.", "In our tests two codes' mixing energies differed by up to 1.3 meV per atom, which here would be 0.06 eV in the interaction parameter.", "The cell holds only 2 Zr atoms, so it is a rough stand-in for a random alloy, above all for the bowing.", "The distances are means over each shared site's 8 nearest atoms.", "The formation energy is relative to hcp Hf, ω-Zr (lower in r²SCAN+rVV10 than its usual form) and trigonal Se.", "Coordinates of k are in the reciprocal axes of the conventional cell."], "structure": {"cell": {"a": 5.409, "b": 3.73, "c": 9.47, "beta": 97.62}, "sites": [[{"Hf": 0.9, "Zr": 0.1}, "2e", 0.2142, 0.25, 0.3437], ["Se", "2e", 0.0462, 0.25, 0.8258], ["Se", "2e", 0.6116, 0.25, 0.8307], ["Se", "2e", 0.7373, 0.25, 0.4468]], "relaxed_in": "r²SCAN+rVV10", "starting_structure": "one between the relaxed HfSe3 and ZrSe3, both begun in the structure of HfSe3, which is a calculated one from the Materials Project"}, "values": {"band_gap_eV": 0.96, "band_gap_with_spin_orbit_eV": 0.91, "gap_type": "indirect", "valence_top_at": "near k = (0.12, 0, 0.02)", "conduction_bottom_at": "zone-boundary point k = (0.5, 0, 0)", "least_direct_gap_eV": 1.31, "gaps_to_the_conduction_edge_at_other_points_eV": {"zone-boundary point k = (0.5, 0, −0.5)": 1.01, "zone-boundary point k = (0, 0, 0.5)": 1.34}, "bowing_at_this_x_eV": -0.1, "end_members_gaps_in_this_structure_eV": {"HfSe3": 0.94, "ZrSe3": 1.04}, "mixing_energy_meV_per_atom": 0.0, "interaction_parameter_eV_per_shared_site": 0.0, "formation_energy_eV_per_atom": -1.18, "density_g_per_cm3": 7.13, "volume_Å3_per_atom": 23.67, "volume_above_vegards_law_percent": 0.1, "mean_nearest_neighbour_distances_Å": {"Hf–Se": 2.76, "Zr–Se": 2.78}}, "ground_state": {"method": "r²SCAN+rVV10", "program": "dft", "energy_above_hull_meV_per_atom": 0}, "notes_on_the_results": {"notes": ["The structure is the supercell's average, in HfSe3's symmetry, and the atoms lie up to 0.03 Å from its sites. A learned potential took the relaxation's first steps, and DFT finished it."]}, "run_times": {"this_property": ["r²SCAN+rVV10 single point, 3 runs (8 atoms): from 8 s (48 k-points, spin-polarised) to 10 s (256 k-points) on 4 vCPUs (AMD EPYC), summing to 26 s.", "r²SCAN+rVV10 relaxation, 2 runs (8 atoms): 28 s (210 k-points, 5 steps) and 60 s (96 k-points, 7 steps) on 4 vCPUs.", "r²SCAN+rVV10 single point with band energies (8 atoms, 126 k-points, bands at 191 k-points): 6 s on 16 vCPUs (AMD EPYC).", "r²SCAN+rVV10 single point with band energies, 2 runs (8 atoms, 126 k-points): 13 s (bands at 24 k-points) and 13 s (bands at 19 k-points) on 4 vCPUs (AMD EPYC).", "r²SCAN+rVV10+SOC single point with band energies, 2 runs (8 atoms, 72 k-points): 7 s (bands at 14 k-points) and 21 s (with a search for the band edges over many further k-points) on 16 vCPUs.", "The learned potential PET-MAD, first guess at the structure, which DFT may not use (8 atoms): 12 s on 4 vCPUs (AMD EPYC).", "r²SCAN+rVV10 single point, 4 runs (8 atoms): from 12 s (48 k-points, spin-polarised) to 18 s (256 k-points) on 4 vCPUs (AMD EPYC), summing to 56 s.", "r²SCAN+rVV10 relaxation, 3 runs: from 9 s (8 atoms, 96 k-points, 8 steps) to 2.6 min (80 atoms, 2×2×2 k-mesh, 6 steps) on 16 vCPUs (AMD EPYC), summing to 3.0 min.", "r²SCAN+rVV10 single point with band energies, 2 runs: 9 s (8 atoms, 120 k-points, bands at 191 k-points) and 42 s (80 atoms, 1 k-point, bands at 4 k-points) on 16 vCPUs (AMD EPYC).", "r²SCAN+rVV10 single point with band energies, 5 runs (8 atoms): from 7 s (10 k-points, bands at 4 k-points) to 14 s (120 k-points, bands at 19 k-points) on 4 vCPUs (AMD EPYC), summing to 48 s.", "The learned potential PET-MAD, relaxations of the shaken end members, with the choice of their supercell (80 atoms): 63 s on 4 vCPUs (AMD EPYC).", "HSE06 single point with band energies, 4 runs (8 atoms, bands at 4 k-points): from 16 s (10 k-points) to 22 s (80 k-points) on 16 vCPUs (AMD EPYC), summing to 74 s.", "icet and the learned potential PET-MAD, search for a special quasirandom structure, and its relaxation to start DFT from (80 atoms): 47 s on 4 vCPUs (AMD EPYC).", "r²SCAN+rVV10+SOC single point with band energies, 2 runs (8 atoms, 10 k-points, bands at 4 k-points): 15 to 17 s each on 4 vCPUs (AMD EPYC).", "HSE06 single point with unfolded bands (80 atoms, 1 k-point, bands at 4 k-points): 35 min on 32 vCPUs (AMD EPYC).", "Together these used 21 vCPU-hours.", "Of these, the runs added for a random alloy's supercell (methods run: r²SCAN+rVV10, a learned potential, HSE06, r²SCAN+rVV10+SOC) used 21 vCPU-hours.", "A calculation may also rest on runs that weren't added for it.", "Its runs, timed or not, include those on its pure end members."]}}